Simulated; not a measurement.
{"formula": "Ba4AgSe3", "space_group": "Pmmm", "property": "orbital make-up of the electronic states", "method": {"name": "r²SCAN+rVV10, with Löwdin's projections of the states", "program": "our DFT code", "known_error": "In our tests on 61 crystals, our DFT code and VASP agreed within 0.05 eV on a centre and 1 point on a share nine times in ten, but another choice of orbitals often changes a share by 10 to 60% of itself, and typically moves a centre by 0.1 eV, or by 0.3 for an early metal's d and 0.7 for a metal's p."}, "notes": ["Our DFT code projects the states on free atoms' orbitals, made orthogonal by Löwdin's method, and our own script averages over energy, so counts and shares are approximate."], "caution": "The crystal's structure or ground state is in some doubt; see the notes after the results.", "structure": {"cell": {"a": 4.653, "b": 6.612, "c": 9.547}, "sites": [["Ag", "1a", 0, 0, 0], ["Ba", "1e", 0, 0.5, 0], ["Ba", "1g", 0, 0.5, 0.5], ["Ba", "2s", 0.5, 0, 0.261], ["Se", "1c", 0, 0, 0.5], ["Se", "2t", 0.5, 0.5, 0.2519]], "relaxed_in": "r²SCAN+rVV10", "starting_structure": "a calculated one from the Open Quantum Materials Database"}, "values": {"filled_shells": null, "shares_at_the_fermi_level_percent": null}, "ground_state": {"method": "r²SCAN+rVV10", "program": "our DFT code", "energy_above_hull_meV_per_atom": 100, "magnetic_order": "ferromagnetic", "kind_of_order_is_decided_in_this_method": false}, "notes_on_the_results": {"notes": ["A run for this analysis departs from the ground state's: a moment differs by 0.18 μB. So one of the two isn't converged, or they are in different states. For that reason its figures, which follow, don't count as the crystal's values. Filled states per atom, of the shells that this analysis covers, with their centre, and in brackets their mean energies around the 10% and the 90% mark: Ag 4d, 9.9 electrons at −5.45 eV (−5.54 to −5.36); Ba 5p, 6.0 electrons at −14.50 eV (−14.99 to −13.77); Se 4p, 5.4 electrons at −3.38 eV (−4.02 to −2.87). Energies are from the Fermi level, and states are counted down to −12 eV, or −17 for Ba 5p and Se 4p. A shell may have gaps between its marks, and a little weight in a distant band can pull either one far out.", "A run for this analysis departs from the ground state's: a moment differs by 0.18 μB. So one of the two isn't converged, or they are in different states. For that reason its figures, which follow, don't count as the crystal's values. States at the Fermi level, per eV and per atom of each element: Ag 4d 0.027, Ba 5d 0.868 and Se 4p 0.050. So the states there are 1% Ag 4d, 74% Ba 5d, 3% Se 4p and 22% in other orbitals. The d shell of Ba is wide enough to take in part of its neighbours' states, so its share can be too high. All the states, of both spins, per eV and atom: 0.586 at the Fermi level. Below it they average 0.368 over 0.3 eV and 0.084 over 1.5 eV, and above it 0.968 and 0.617. Within 1.5 eV of the Fermi level, and averaged over about 0.1 eV, that density is highest (1.06) at +0.20 eV, and stays above half of that from −0.08 to +0.62 eV. Unaveraged, it is under 0.002, as in a gap or a very light band, from about −2.18 to −0.53 eV.", "The remaining notes are on the crystal's structure and ground state.", "The crystal's relaxation began in space group P2/m with 8 atoms in the primitive cell, and ended within 0.03 Å of the higher symmetry of space group Pmmm.", "The magnetic order is undecided, since no order with opposed spins was tried. DFT often gives a metal weak moments that the real one lacks, so this one's may not be real."]}, "run_times": {"this_property": ["Our DFT code, r²SCAN+rVV10 single point with density of states, 8 runs (8 atoms, 980-point k-mesh for the density of states, spin-polarised): from 84 s (192 k-points) to 4.5 min (576 k-points) on 16 vCPUs, summing to 20 min.", "Of these, the runs added for the analysis of the shells (methods run: r²SCAN+rVV10) used 2.8 vCPU-hours.", "Of these, the runs added for the analysis of the Fermi level (methods run: r²SCAN+rVV10) used 2.5 vCPU-hours.", "A calculation may also rest on runs that weren't added for it."]}}